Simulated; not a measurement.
{"formula": "Tb2Co3Ge5", "space_group": "Ibam", "property": "orbital make-up of the electronic states", "method": {"name": "r²SCAN, with Löwdin's projections of the states", "program": "our DFT code", "known_error": "In our tests on 61 crystals, our DFT code and VASP agreed within 0.05 eV on a centre and 1 point on a share nine times in ten, but another choice of orbitals often changes a share by 10 to 60% of itself, and typically moves a centre by 0.1 eV, or by 0.3 for an early metal's d and 0.7 for a metal's p."}, "notes": ["Our DFT code projects the states on free atoms' orbitals, made orthogonal by Löwdin's method, and our own script averages over energy, so counts and shares are approximate.", "A shell's centre is the mean energy of the middle 80% of its filled states, over all its element's atoms, and its marks are the means around their 10% and 90% points. Its count includes its share of the bonds, so a formally empty shell has one too.", "Energies are from the Fermi level, and states are counted down to −12 eV, or −17 for Tb 5d, Ge 4s and Ge 4p. A shell may have gaps between its marks, so its centre is a mean and needn't be a level. Weight in a distant band can pull a mark far out, and the centre too.", "Densities of states are of both spins, and are converged to about 5%, except beside narrow peaks and in dips. Those at the Fermi level are averaged over about 0.1 eV, so beside a steep edge they take in its tail.", "The rest of the states lies in shells that aren't named, such as most elements' outer s, or in no orbital, as between the atoms. Most metals' empty p shells aren't projected on, so their neighbours' counts and shares take in part of that weight.", "The d shell of Tb is wide enough to take in part of the neighbours' states, so its weight in the filled states and at the Fermi level can be too high.", "The remaining notes are on the crystal's structure and ground state.", "Tb is calculated as trivalent, with its 4f electrons held in the core, so their moment and levels are left out. Its PAW file is pslibrary's, regenerated with an added f projector that was set by agreement with VASP.", "r²SCAN can give a metal moments that are too large, or that the real one lacks, and can choose the wrong order."], "structure": {"cell": {"a": 9.606, "b": 11.617, "c": 5.775}, "sites": [["Tb", "8j", 0.2346, 0.3641, 0], ["Co", "4a", 0, 0, 0.25], ["Co", "8j", 0.1058, 0.6391, 0], ["Ge", "4b", 0.5, 0, 0.25], ["Ge", "8g", 0, 0.2284, 0.25], ["Ge", "8j", 0.1629, 0.095, 0]], "relaxed_in": "r²SCAN", "starting_structure": "a calculated one from the Materials Project"}, "values": {"filled_shells": {"Tb 5d": {"electrons_per_atom": 2.3, "centre_eV": -3.01, "lower_mark_eV": -8.8, "upper_mark_eV": -0.5}, "Co 3d": {"electrons_per_atom": 8.0, "centre_eV": -1.72, "lower_mark_eV": -3.5, "upper_mark_eV": -0.6}, "Ge 4s": {"electrons_per_atom": 1.4, "centre_eV": -9.03, "lower_mark_eV": -11.7, "upper_mark_eV": -4.5}, "Ge 4p": {"electrons_per_atom": 2.8, "centre_eV": -3.62, "lower_mark_eV": -7.7, "upper_mark_eV": -1.1}}, "states_at_the_fermi_level_per_eV_per_atom": 0.47, "mean_states_per_eV_per_atom_in_ranges_from_the_fermi_level": {"−1.5 to 0 eV": 1.06, "−0.3 to 0 eV": 0.5, "0 to 0.3 eV": 0.38, "0 to 1.5 eV": 0.33}, "shares_at_the_fermi_level_percent": {"Co 3d": 48, "Ge 4p": 24, "Tb 5d": 20, "Ge 4s": 3, "the rest": 5}, "states_at_the_fermi_level_per_eV_per_atom_of_its_element": {"Tb 5d": 0.48, "Co 3d": 0.75, "Ge 4s": 0.029, "Ge 4p": 0.23}}, "ground_state": {"method": "r²SCAN", "program": "our DFT code", "energy_above_hull_meV_per_atom": 0, "magnetic_order_without_4f_moments": "ferromagnetic"}, "notes_on_the_results": {"notes": ["Within 1.5 eV of the Fermi level the density of states, per eV and atom and averaged over about 0.1 eV, is highest (1.90) at −1.35 eV. It stays above half of that from −2.18 to −0.78 eV, which reaches beyond those 1.5 eV. Within 1.5 eV of the Fermi level it is lowest (0.26) at +0.70 eV.", "The remaining notes are on the crystal's structure and ground state.", "The crystal's relaxation began in space group C2/c with 20 atoms in the primitive cell, and ended within 0.03 Å of the higher symmetry of space group Ibam."]}, "run_times": {"this_property": ["Our DFT code, r²SCAN single point with density of states (20 atoms, 175 k-points, 1,053-point k-mesh for the density of states, spin-polarised): 7.2 min on 16 vCPUs (Intel Xeon)."]}}